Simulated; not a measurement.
{"formula": "Hf7ZrO16", "space_group": "P1", "property": "point defect", "of": {"defect": "F on O's site", "site": ["O", "1a", 0.1861, 0.5481, 0.398]}, "method": {"name": "r²SCAN supercell at one k-point, searched from several starting structures in PBEsol, relaxed in VASP, given its energies by single points in our DFT code, corrected for its size, and set against HSE06's band edges", "program": "VASP 6.6.1 for the supercells' structures, with our DFT code for their energies, our DFT code for the band edges and the permittivity, and pydefect 0.10.1 for the correction", "known_error": "Twenty donors' levels were 0.15 eV from measured ones on average, but the seven deeper than 0.1 eV were 0.4 off and the worst 1.4; formation energies were 0.5 eV off for Schottky and Frenkel pairs, nearly all in halides, and a like calculation of neutral oxygen vacancies was 0.8 eV off. All those tests but the oxygen vacancies' had VASP's energies for the supercells, and not our DFT code's. The cells weren't relaxed again in our DFT code, which would usually change the energies only slightly. A capture's relaxation and emission peak are more sensitive to that."}, "notes": ["Charges from +1 to −1 were calculated, in a supercell of 96 atoms whose images lie 10.1 Å apart. There, at one mean-value k-point, away from Γ, VASP relaxed eleven defect structures with PBEsol, and then, with r²SCAN, the best at each charge that the defect held. A relaxation stops, often at its first step in the second functional, once it is predicted to gain under 4 meV more in the first or 8 meV in the second, and that gain is counted. One that runs out of steps may have up to 50 meV left. The size correction (after Kumagai and Oba) uses a static permittivity of 20 to 24 by axis. Of three sites it is on the one that is lowest at a charge of +1, by 0.40 and 0.42 eV in PBEsol. Its other charges were started only there, and on another site its levels may differ. Of the 16 sites that O has, only three were calculated.", "The remaining notes are on the crystal's structure and ground state.", "The gap in r²SCAN is typically 20 to 30% too narrow, by our tests."], "caution": "Some of these results are doubtful; see the notes after them.", "structure": {"cell": {"a": 7.137, "b": 7.146, "c": 7.276, "alpha": 119.25, "beta": 119.16, "gamma": 90.33}, "sites": [["Hf", "1a", 0, 0, 0], ["Hf", "1a", 0.0167, 0.0165, 0.4999], ["Hf", "1a", 0.0326, 0.5323, 0.5653], ["Hf", "1a", 0.0493, 0.5493, 0.065], ["Hf", "1a", 0.4997, 0.4991, 0.0001], ["Hf", "1a", 0.5324, 0.0313, 0.5646], ["Hf", "1a", 0.5497, 0.0486, 0.0646], ["Zr", "1a", 0.5174, 0.5161, 0.5013], ["O", "1a", 0.0004, 0.8604, 0.6645], ["O", "1a", 0.1216, 0.3709, 0.7642], ["O", "1a", 0.1782, 0.928, 0.3012], ["O", "1a", 0.1861, 0.5481, 0.398], ["O", "1a", 0.3207, 0.1787, 0.1639], ["O", "1a", 0.3693, 0.7268, 0.8975], ["O", "1a", 0.389, 0.1384, 0.8005], ["O", "1a", 0.4096, 0.6602, 0.2634], ["O", "1a", 0.5011, 0.359, 0.6654], ["O", "1a", 0.6224, 0.8726, 0.7653], ["O", "1a", 0.6784, 0.4272, 0.2992], ["O", "1a", 0.6877, 0.0481, 0.3991], ["O", "1a", 0.8202, 0.6811, 0.1643], ["O", "1a", 0.8688, 0.2279, 0.8988], ["O", "1a", 0.8918, 0.6402, 0.802], ["O", "1a", 0.9104, 0.1598, 0.2646]], "relaxed_in": "r²SCAN", "starting_structure": "an ordered model of a disordered alloy, made by putting other elements into a structure from the Materials Project or the Crystallography Open Database and relaxing it with the learned potential PET-OMat"}, "values": {"host_band_gap_eV": 5.91, "stable_charges": [1, 0, -1], "transition_levels": [{"charges": "+1/0", "above_valence_band_eV": 5.12, "below_conduction_band_eV": 0.79, "kind": "electron localised at the defect"}, {"charges": "0/-1", "above_valence_band_eV": null, "below_conduction_band_eV": null}], "formation_energy_with_fermi_level_at_valence_band_top_eV": {"+1": -4.17, "0": 0.95, "-1": 6.69}, "formation_energy_with_fermi_level_in_mid_gap_eV": -1.22, "growth_for_these_energies": {"favours_the_defect": "most", "chemical_potentials_from_elements_at_0_K_eV": {"F": -4.96, "O": -5.42}, "in_equilibrium_with": ["the phases into which the crystal would decompose, in its place", "solid HfO₂ from the Materials Project", "solid ZrF₄ from the Materials Project", "solid ZrO (structure by analogy)"]}, "unpaired_electrons": {"+1": 0, "0": 1, "-1": 0}, "capture_of_a_carrier": {"charge_before": 0, "captures": "hole", "zero_phonon_line_eV": 5.12, "relaxation_energy_eV": 0.91, "mean_phonon_energy_meV": 67, "huang_rhys_factor": 13.6, "classical_barrier_to_nonradiative_capture_eV": 4.85, "emission_peak_if_radiative_eV": 4.21, "emission_width_at_300_K_eV": 0.63}}, "ground_state": {"method": "r²SCAN", "program": "our DFT code", "energy_above_hull_meV_per_atom": 20, "magnetic_order": "none"}, "notes_on_the_results": {"notes": ["Aligned by the mean electrostatic potential, HSE06's valence-band top lies 0.72 eV below r²SCAN's, and its conduction-band bottom 0.45 eV above r²SCAN's, whose gap is 4.74 eV with the supercell's settings. These values leave out spin–orbit coupling, which narrows the ground state's gap by 0.04 eV. Unless it is said below, a deep level stays put while those edges move, so its depth changes by that edge's shift.", "The formation energies and levels are from single points in our DFT code with r²SCAN, at the same k-point, on the structures that VASP relaxed: the perfect cell's and the defect's at charges of +1 and −1, and also as the trapped electron distorts it. The elements' energies are our DFT code's too, as the chemical potentials are. The structures, the spins, the orbitals that decide which states count and the relaxation that follows a capture are VASP's. So are r²SCAN's own gap and band edges above, and the energy by which the perfect crystal traps a carrier, which therefore compares only roughly with the energies here.", "At the level (+1/0) the electron is localised on a single Zr (one with 1 F and 6 O neighbours). Its energy is taken from the orbital that it fills, in the distorted cell with that orbital empty, since r²SCAN would spread it out, and moves with the conduction-band bottom from r²SCAN to HSE06. The level (0/−1) isn't settled, since if the localised electron comes out too deep, it comes out too near the conduction band. The crossing (+1/−1) doesn't depend on that, and lies 5.43 eV above the valence-band top.", "At a charge of +1, it has 2 Hf at 2.13 to 2.27 Å, 1 Zr at 2.32 Å and 1 O at 2.50 Å, where O had 2 Hf at 2.03 to 2.13 Å, 1 Zr at 2.16 Å and 1 O at 2.53 Å. At a charge of −1, it has 2 Hf at 2.14 to 2.40 Å, 1 Zr at 2.16 Å and 3 O at 2.47 to 2.53 Å, where O had 2 Hf at 2.03 to 2.13 Å, 1 Zr at 2.16 Å and 1 O at 2.71 Å, and lies 0.6 Å off the site. At a charge of 0 the defect has the localised electron. 67% of its orbital is on one Zr. The Zr's 6 bonds to O, of 2.03 to 2.25 Å, lengthen by between 0.02 and 0.09 Å, and its bond to F, of 2.32 Å, lengthens by 0.03 Å.", "These energies put the crystal 20 meV per atom above its competing phases of other formulas, which is within the functional's error, so it is taken as level with them, which narrows the chemical potentials' range or fixes them.", "At a charge of 0 the defect can capture a hole from the valence-band top, which frees 5.12 eV. The atoms then move, by 1.8 amu^½ Å in mass-weighted distance, and give 0.91 eV to phonons, so the emission peaks at 4.21 eV. Of that relaxation, 0.30 eV is the correction for the cell's size, mostly for the ions' polarisation beyond it. The motion and its forces are only those within the cell. By the forces that set off that motion, the phonons' mean energy is 67 meV, and so the Huang–Rhys factor is 14. That makes the band 0.58 eV wide at half its height in the cold, and 0.63 eV at 300 K. The two states' parabolas cross 4.8 eV up, which is the classical barrier to capture without light. Any error in HSE06's gap passes into these energies. Stiff modes rule the phonons' mean energy, so the Huang–Rhys factor is a lower bound. The hole is taken from its band's edge, though by this method it first traps itself in this crystal, by 0.54 eV, which would lower the zero-phonon line by as much. In our tests in GaN, this method's emission peaks were 0.15 to 0.9 eV too low.", "By this method an electron also traps itself in the perfect crystal, by 0.57 eV, so no more than the rest of its depth binds it to the defect.", "These numbers aren't settled, and are only for information. Counted from the valence-band top, the runs put the level (0/−1) at 5.74 eV.", "F₂ and O₂ are taken as no richer than at 1000 K and 1 bar, and all else is at 0 K. With the Fermi level less than 4.17 eV above the valence-band top its energy is below zero, so it would form until it had pushed the Fermi level back.", "Only the nearest neighbours are listed, so longer bonds may be left out. HSE06 often makes so wide a gap too narrow, by a few tenths of an eV or, in the widest, by over 2 eV, so levels may lie further from one edge or both than is given, and one just inside the true gap may be missed. The edges' error also passes into the formation energies of charged states, and of those with a shallow or localised carrier."]}, "run_times": {"this_property": ["Our DFT code, r²SCAN single point (24 atoms, 48 k-points): 9 s on 16 vCPUs (AMD EPYC).", "Our DFT code, r²SCAN single point, 4 runs (96 atoms, 1 k-point): from 47 s to 67 s (both of those: charged cell) on 4 vCPUs (Intel Xeon), summing to 3.5 min.", "Our DFT code, HSE06 single point with band energies (24 atoms, 3×3×3 k-mesh, bands at 3 k-points): 2.9 min on 16 vCPUs (AMD EPYC).", "Our DFT code, r²SCAN single point with band energies (24 atoms, 4×4×4 k-mesh, bands at 4 k-points): 17 s on 16 vCPUs (AMD EPYC).", "Our DFT code, r²SCAN single point with band energies (24 atoms, 4×4×4 k-mesh, bands at 14 k-points): 2.4 min on 4 vCPUs (Intel Xeon).", "Our DFT code, r²SCAN DFPT Γ-point phonons, permittivity and Born charges with their ground state (24 atoms, 48 k-points, 48-point k-mesh for the density and further k-points of its own for the field's response): 2.4 min on 16 vCPUs (AMD EPYC).", "pydefect, finite-size charge corrections, 16 runs: 2 to 4 s each on 4 vCPUs, summing to 39 s.", "Its runs, timed or not, include those on the perfect crystal, and any on an element, but not those behind its hull of competing phases."]}}